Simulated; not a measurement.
{"material": "Si₀.₆₂₅Ge₀.₃₁₂₅Sn₀.₀₆₂₅/Si₀.₉₆₈₇₅Sn₀.₀₃₁₂₅ on Si₀.₇₅Ge₀.₂₅(001)", "family": "junctions of silicon, germanium and tin", "design": {"substrate": "Si0.75Ge0.25", "face": "001", "first": "Si0.625Ge0.3125Sn0.0625", "second": "Si0.96875Sn0.03125"}, "junction": "Si₀.₆₂₅Ge₀.₃₁₂₅Sn₀.₀₆₂₅/Si₀.₉₆₈₇₅Sn₀.₀₃₁₂₅ on Si₀.₇₅Ge₀.₂₅(001)", "substrate": "Si0.75Ge0.25", "face": "001", "method": "VASP. Each layer is strained to the substrate's lattice and relaxed in r²SCAN+rVV10. Its band edges are HSE06's, plus the shift that spin–orbit coupling gives the valence edge in r²SCAN. A superlattice of the two, relaxed in r²SCAN, lines them up. An alloy's conduction edge is the centre of its lowest unfolded valley. Its valence edge comes from the centre of its cell's three top levels, split again by the standard three-band formula, with its parents' calculated splitting under this strain and the cell's own strength of spin–orbit coupling.", "check_against_measurements": {"summary": "Against 19 measured junctions on (001), the barrier for holes missed by 0.10 eV on average, which passed narrowly. Most were measured by only one laboratory each, 17 have pure silicon as one side, and only three differ in tin, by up to 10%. The four barriers for electrons all join silicon to alloys with at most 35% germanium, so those in germanium-rich or tin alloys are unchecked, as are junctions of germanium with its tin alloys, the (110) face and the gaps.", "properties": {"barrier for holes": {"bar": "met", "least_change_taken_as_resolved": "0.2 eV"}, "barrier for electrons": {"bar": "missed, with only four measured junctions against the six needed, though those were 0.05 eV off on average", "least_change_taken_as_resolved": "0.2 eV"}}}, "limits": "The atoms are at rest and the interfaces abrupt. Each layer is taken as coherent and uniform, whether or not it could be grown so. This method's gaps are mostly too small, by up to about 0.3 eV in cubic III–V compounds, 0.5 in cubic II–VI ones and 0.9 in ZnO, so it can close a narrow gap that is really open. Against the centre of the top levels in cells of 256 atoms, in r²SCAN without spin–orbit coupling, an alloy's valence edge was mostly within 0.04 eV, but up to 0.12 too low in alloys of very unlike anions, whose highest, partly localised level lay up to 0.18 above it. The small cell also mixes the valleys, so the conduction edge can lie 0.3 eV above the cell's lowest level, and is then uncertain by about 0.1.", "definition": "A barrier is the step in energy that a carrier meets in passing from the first layer into the second, as the mean of the superlattice's two interfaces. For electrons it is the second layer's conduction edge less the first's, and for holes the first layer's valence edge less the second's.", "barriers_eV": {"HSE06": {"electrons": -0.179, "holes": 0.325}, "HSE06 with spin–orbit coupling": {"electrons": -0.179, "holes": 0.373}}, "alignment_as_calculated": "of type II, with electrons in the second layer and holes in the first, whose edges lie 0.61 eV apart, though its smaller barrier is near enough to zero for the method's error to change the type", "first_layer": {"material": "Si0.625Ge0.3125Sn0.0625", "cell": "one special quasirandom structure of 32 atoms", "unstrained_a_by_Vegards_law_A": 5.569, "mean_strain_in_plane_percent": -1.49, "strain_along_growth_axis_percent": 0.89, "mean_tensile_stress_in_plane_GPa": -2.3, "mean_bond_lengths_A": {"Ge–Ge": 2.432, "Ge–Sn": 2.559, "Si–Ge": 2.387, "Si–Si": 2.353, "Si–Sn": 2.523}, "band_gap_eV": {"HSE06": 0.852, "HSE06 with spin–orbit coupling": 0.788}, "HSE06_valleys_above_conduction_edge_eV": {"Δ": [0.0, 0.0, 0.16], "X": [0.11, 0.11, 0.24], "L": [0.65, 0.65, 0.66, 0.65], "Γ": [1.84]}, "splitting_of_top_two_valence_bands_from_its_parents_under_this_strain_eV": 0.086, "small_cells_own_highest_level_above_the_valence_edge_eV": 0.033, "structure_before_relaxing": {"cell_A": [[7.758, 0.0, 0.0], [0.0, 7.758, 0.0], [0.0, 0.0, 11.296]], "symbols": ["Ge", "Ge", "Si", "Si", "Si", "Si", "Ge", "Sn", "Si", "Ge", "Si", "Si", "Ge", "Ge", "Si", "Ge", "Si", "Si", "Sn", "Si", "Si", "Si", "Si", "Si", "Si", "Ge", "Si", "Si", "Si", "Si", "Ge", "Ge"], "positions_A": [[0.0, 0.0, 0.706], [1.94, 0.0, 2.118], [1.94, 1.94, 3.53], [0.0, 1.94, 4.942], [0.0, 0.0, 6.354], [1.94, 0.0, 7.766], [1.94, 1.94, 9.178], [0.0, 1.94, 10.59], [0.0, 3.879, 0.706], [1.94, 3.879, 2.118], [1.94, 5.819, 3.53], [0.0, 5.819, 4.942], [0.0, 3.879, 6.354], [1.94, 3.879, 7.766], [1.94, 5.819, 9.178], [0.0, 5.819, 10.59], [3.879, 0.0, 0.706], [5.819, 0.0, 2.118], [5.819, 1.94, 3.53], [3.879, 1.94, 4.942], [3.879, 0.0, 6.354], [5.819, 0.0, 7.766], [5.819, 1.94, 9.178], [3.879, 1.94, 10.59], [3.879, 3.879, 0.706], [5.819, 3.879, 2.118], [5.819, 5.819, 3.53], [3.879, 5.819, 4.942], [3.879, 3.879, 6.354], [5.819, 3.879, 7.766], [5.819, 5.819, 9.178], [3.879, 5.819, 10.59]]}, "structure_after_relaxing": {"cell_A": [[7.758, 0.0, 0.0], [0.0, 7.758, 0.0], [0.0, 0.0, 11.237]], "symbols": ["Ge", "Ge", "Si", "Si", "Si", "Si", "Ge", "Sn", "Si", "Ge", "Si", "Si", "Ge", "Ge", "Si", "Ge", "Si", "Si", "Sn", "Si", "Si", "Si", "Si", "Si", "Si", "Ge", "Si", "Si", "Si", "Si", "Ge", "Ge"], "positions_A": [[-0.003, -0.104, 0.794], [1.995, -0.005, 2.176], [1.951, 1.942, 3.576], [0.109, 1.908, 5.001], [0.016, -0.017, 6.34], [1.957, -0.055, 7.691], [2.053, 1.906, 9.049], [-0.037, 1.955, 10.522], [0.026, 3.984, 0.767], [1.966, 3.889, 2.158], [1.964, 5.82, 3.579], [-0.011, 5.85, 4.898], [-0.011, 3.895, 6.316], [1.985, 3.936, 7.712], [1.949, 5.849, 9.106], [0.042, 5.801, 10.502], [3.888, 0.003, 0.686], [5.769, -0.128, 2.065], [5.813, 1.918, 3.531], [3.774, 1.938, 5.029], [3.861, -0.036, 6.316], [5.797, 0.008, 7.666], [5.694, 1.936, 9.015], [3.909, 1.928, 10.537], [3.862, 3.873, 0.661], [5.799, 4.011, 2.048], [5.788, 5.847, 3.546], [3.885, 5.822, 4.924], [3.887, 3.914, 6.293], [5.77, 3.868, 7.682], [5.81, 5.818, 9.082], [3.84, 5.828, 10.524]]}}, "second_layer": {"material": "Si0.96875Sn0.03125", "cell": "one special quasirandom structure of 32 atoms", "unstrained_a_by_Vegards_law_A": 5.466, "mean_strain_in_plane_percent": 0.37, "strain_along_growth_axis_percent": -0.32, "mean_tensile_stress_in_plane_GPa": 0.7, "mean_bond_lengths_A": {"Si–Si": 2.361, "Si–Sn": 2.521}, "band_gap_eV": {"HSE06": 0.998, "HSE06 with spin–orbit coupling": 0.982}, "HSE06_valleys_above_conduction_edge_eV": {"Δ": [0.08, 0.08, 0.0], "X": [0.19, 0.19, 0.11], "L": [1.03, 1.03, 1.03, 1.03], "Γ": [2.11]}, "splitting_of_top_two_valence_bands_from_its_parents_under_this_strain_eV": 0.035, "small_cells_own_highest_level_above_the_valence_edge_eV": -0.019, "structure_before_relaxing": {"cell_A": [[7.758, 0.0, 0.0], [0.0, 7.758, 0.0], [0.0, 0.0, 10.895]], "symbols": ["Si", "Si", "Si", "Si", "Si", "Si", "Si", "Si", "Si", "Si", "Si", "Si", "Si", "Si", "Si", "Si", "Si", "Si", "Si", "Si", "Si", "Si", "Si", "Si", "Si", "Si", "Si", "Si", "Si", "Sn", "Si", "Si"], "positions_A": [[0.0, 0.0, 0.681], [1.94, 0.0, 2.043], [1.94, 1.94, 3.405], [0.0, 1.94, 4.766], [0.0, 0.0, 6.128], [1.94, 0.0, 7.49], [1.94, 1.94, 8.852], [0.0, 1.94, 10.214], [0.0, 3.879, 0.681], [1.94, 3.879, 2.043], [1.94, 5.819, 3.405], [0.0, 5.819, 4.766], [0.0, 3.879, 6.128], [1.94, 3.879, 7.49], [1.94, 5.819, 8.852], [0.0, 5.819, 10.214], [3.879, 0.0, 0.681], [5.819, 0.0, 2.043], [5.819, 1.94, 3.405], [3.879, 1.94, 4.766], [3.879, 0.0, 6.128], [5.819, 0.0, 7.49], [5.819, 1.94, 8.852], [3.879, 1.94, 10.214], [3.879, 3.879, 0.681], [5.819, 3.879, 2.043], [5.819, 5.819, 3.405], [3.879, 5.819, 4.766], [3.879, 3.879, 6.128], [5.819, 3.879, 7.49], [5.819, 5.819, 8.852], [3.879, 5.819, 10.214]]}, "structure_after_relaxing": {"cell_A": [[7.758, 0.0, 0.0], [0.0, 7.758, 0.0], [0.0, 0.0, 10.897]], "symbols": ["Si", "Si", "Si", "Si", "Si", "Si", "Si", "Si", "Si", "Si", "Si", "Si", "Si", "Si", "Si", "Si", "Si", "Si", "Si", "Si", "Si", "Si", "Si", "Si", "Si", "Si", "Si", "Si", "Si", "Sn", "Si", "Si"], "positions_A": [[0.019, -0.0, 0.709], [1.94, -0.0, 2.043], [1.94, 1.92, 3.378], [0.019, 1.921, 4.74], [0.003, 0.0, 6.133], [1.94, 0.0, 7.492], [1.94, 1.937, 8.851], [0.019, 1.921, 10.244], [-0.0, 3.879, 0.682], [1.94, 3.879, 2.041], [1.94, 5.838, 3.378], [0.019, 5.838, 4.74], [0.115, 3.879, 6.03], [1.94, 3.879, 7.486], [1.94, 5.821, 8.851], [0.019, 5.838, 10.244], [3.86, -0.0, 0.709], [5.819, 0.0, 2.045], [5.819, 1.94, 3.405], [3.86, 1.921, 4.74], [3.877, 0.0, 6.133], [5.819, 0.0, 7.498], [5.819, 1.825, 8.953], [3.86, 1.921, 10.244], [3.88, 3.879, 0.682], [5.819, 3.879, 2.043], [5.819, 5.818, 3.405], [3.86, 5.838, 4.74], [3.765, 3.879, 6.03], [5.819, 3.879, 7.492], [5.819, 5.933, 8.953], [3.86, 5.838, 10.244]]}}, "superlattice_before_relaxing": {"cell_A": [[7.758, 0.0, 0.0], [0.0, 7.758, 0.0], [0.0, 0.0, 33.201]], "symbols": ["Ge", "Ge", "Si", "Si", "Si", "Si", "Ge", "Sn", "Si", "Ge", "Si", "Si", "Ge", "Ge", "Si", "Ge", "Si", "Si", "Sn", "Si", "Si", "Si", "Si", "Si", "Si", "Ge", "Si", "Si", "Si", "Si", "Ge", "Ge", "Ge", "Ge", "Si", "Si", "Si", "Ge", "Si", "Si", "Si", "Si", "Sn", "Si", "Si", "Ge", "Si", "Si", "Si", "Si", "Si", "Si", "Si", "Si", "Si", "Si", "Si", "Si", "Si", "Si", "Si", "Si", "Si", "Si", "Si", "Si", "Si", "Si", "Si", "Si", "Si", "Si", "Si", "Si", "Si", "Si", "Si", "Sn", "Si", "Si", "Si", "Si", "Si", "Si", "Si", "Si", "Si", "Si", "Si", "Si", "Si", "Si", "Si", "Si", "Si", "Si"], "positions_A": [[7.755, 7.654, 0.794], [1.995, 7.753, 2.176], [1.951, 1.942, 3.576], [0.109, 1.908, 5.001], [0.016, 7.741, 6.34], [1.957, 7.703, 7.691], [2.053, 1.906, 9.049], [7.721, 1.955, 10.522], [0.026, 3.984, 0.767], [1.966, 3.889, 2.158], [1.964, 5.82, 3.579], [7.748, 5.85, 4.898], [7.747, 3.895, 6.316], [1.985, 3.936, 7.712], [1.949, 5.849, 9.106], [0.042, 5.801, 10.502], [3.888, 0.003, 0.686], [5.769, 7.63, 2.065], [5.813, 1.918, 3.531], [3.774, 1.938, 5.029], [3.861, 7.722, 6.316], [5.797, 0.008, 7.666], [5.694, 1.936, 9.015], [3.909, 1.928, 10.537], [3.862, 3.873, 0.661], [5.799, 4.011, 2.048], [5.788, 5.847, 3.546], [3.885, 5.822, 4.924], [3.887, 3.914, 6.293], [5.77, 3.868, 7.682], [5.81, 5.818, 9.082], [3.84, 5.828, 10.524], [7.755, 7.654, 12.031], [1.995, 7.753, 13.413], [1.951, 1.942, 14.813], [0.109, 1.908, 16.238], [0.026, 3.984, 12.004], [1.966, 3.889, 13.395], [1.964, 5.82, 14.816], [7.748, 5.85, 16.135], [3.888, 0.003, 11.923], [5.769, 7.63, 13.302], [5.813, 1.918, 14.768], [3.774, 1.938, 16.266], [3.862, 3.873, 11.898], [5.799, 4.011, 13.285], [5.788, 5.847, 14.783], [3.885, 5.822, 16.161], [0.019, 0.0, 17.564], [1.94, 0.0, 18.899], [1.94, 1.92, 20.233], [0.019, 1.921, 21.595], [0.003, 0.0, 22.988], [1.94, 0.0, 24.347], [1.94, 1.937, 25.707], [0.019, 1.921, 27.1], [7.758, 3.879, 17.538], [1.94, 3.879, 18.897], [1.94, 5.838, 20.233], [0.019, 5.838, 21.595], [0.115, 3.879, 22.886], [1.94, 3.879, 24.341], [1.94, 5.821, 25.707], [0.019, 5.838, 27.1], [3.86, 0.0, 17.564], [5.819, 0.0, 18.901], [5.819, 1.94, 20.26], [3.86, 1.921, 21.595], [3.877, 0.0, 22.988], [5.819, 0.0, 24.354], [5.819, 1.825, 25.809], [3.86, 1.921, 27.1], [3.88, 3.879, 17.538], [5.819, 3.879, 18.899], [5.819, 5.818, 20.26], [3.86, 5.838, 21.595], [3.765, 3.879, 22.886], [5.819, 3.879, 24.347], [5.819, 5.933, 25.809], [3.86, 5.838, 27.1], [0.019, 0.0, 28.462], [1.94, 0.0, 29.796], [1.94, 1.92, 31.131], [0.019, 1.921, 32.492], [7.758, 3.879, 28.435], [1.94, 3.879, 29.794], [1.94, 5.838, 31.131], [0.019, 5.838, 32.492], [3.86, 0.0, 28.462], [5.819, 0.0, 29.798], [5.819, 1.94, 31.157], [3.86, 1.921, 32.492], [3.88, 3.879, 28.435], [5.819, 3.879, 29.796], [5.819, 5.818, 31.157], [3.86, 5.838, 32.492]]}, "superlattice_after_relaxing": {"cell_A": [[7.758, 0.0, 0.0], [0.0, 7.758, 0.0], [0.0, 0.0, 33.201]], "symbols": ["Ge", "Ge", "Si", "Si", "Si", "Si", "Ge", "Sn", "Si", "Ge", "Si", "Si", "Ge", "Ge", "Si", "Ge", "Si", "Si", "Sn", "Si", "Si", "Si", "Si", "Si", "Si", "Ge", "Si", "Si", "Si", "Si", "Ge", "Ge", "Ge", "Ge", "Si", "Si", "Si", "Ge", "Si", "Si", "Si", "Si", "Sn", "Si", "Si", "Ge", "Si", "Si", "Si", "Si", "Si", "Si", "Si", "Si", "Si", "Si", "Si", "Si", "Si", "Si", "Si", "Si", "Si", "Si", "Si", "Si", "Si", "Si", "Si", "Si", "Si", "Si", "Si", "Si", "Si", "Si", "Si", "Sn", "Si", "Si", "Si", "Si", "Si", "Si", "Si", "Si", "Si", "Si", "Si", "Si", "Si", "Si", "Si", "Si", "Si", "Si"], "positions_A": [[7.76, 7.735, 0.679], [1.966, 7.755, 2.142], [1.946, 1.936, 3.555], [0.108, 1.903, 4.985], [0.015, 7.741, 6.328], [1.961, 7.699, 7.67], [2.057, 1.902, 9.032], [7.72, 1.953, 10.509], [0.019, 3.894, 0.677], [1.934, 3.878, 2.132], [1.932, 5.818, 3.543], [7.745, 5.851, 4.89], [7.745, 3.891, 6.301], [1.991, 3.938, 7.692], [1.952, 5.852, 9.091], [0.044, 5.803, 10.49], [3.875, -0.028, 0.68], [5.791, 7.644, 2.013], [5.81, 1.906, 3.517], [3.768, 1.934, 5.008], [3.86, 7.712, 6.282], [5.793, 0.006, 7.645], [5.691, 1.934, 8.997], [3.911, 1.923, 10.526], [3.86, 3.898, 0.689], [5.824, 3.99, 2.025], [5.821, 5.851, 3.495], [3.888, 5.823, 4.86], [3.888, 3.921, 6.257], [5.764, 3.868, 7.662], [5.809, 5.819, 9.067], [3.84, 5.833, 10.515], [7.752, 7.653, 12.032], [1.996, 7.757, 13.417], [1.951, 1.952, 14.815], [0.108, 1.95, 16.246], [0.03, 3.987, 11.992], [1.973, 3.89, 13.384], [1.976, 5.816, 14.816], [7.755, 5.82, 16.126], [3.893, 0.005, 11.927], [5.77, 7.628, 13.319], [5.819, 1.938, 14.763], [3.781, 1.956, 16.261], [3.862, 3.872, 11.879], [5.796, 4.018, 13.264], [5.782, 5.83, 14.793], [3.883, 5.813, 16.193], [0.011, -0.021, 17.528], [1.936, -0.025, 18.879], [1.934, 1.911, 20.22], [0.023, 1.917, 21.603], [-0.0, 0.004, 23.007], [1.94, 0.001, 24.36], [1.939, 1.936, 25.722], [0.021, 1.915, 27.121], [7.777, 3.91, 17.548], [1.933, 3.911, 18.937], [1.938, 5.854, 20.27], [0.013, 5.845, 21.617], [0.114, 3.878, 22.899], [1.941, 3.88, 24.353], [1.94, 5.823, 25.723], [0.024, 5.842, 27.126], [3.872, -0.01, 17.551], [5.826, 0.003, 18.894], [5.826, 1.94, 20.262], [3.858, 1.918, 21.591], [3.88, 0.006, 23.002], [5.819, 0.003, 24.374], [5.819, 1.821, 25.832], [3.858, 1.914, 27.118], [3.864, 3.899, 17.582], [5.828, 3.883, 18.905], [5.823, 5.825, 20.264], [3.868, 5.844, 21.612], [3.767, 3.877, 22.893], [5.818, 3.877, 24.368], [5.819, 5.938, 25.833], [3.855, 5.844, 27.124], [0.028, 0.004, 28.501], [1.94, 0.01, 29.864], [1.945, 1.953, 31.2], [-0.006, 1.964, 32.532], [7.757, 3.874, 28.451], [1.945, 3.866, 29.799], [1.943, 5.802, 31.145], [0.023, 5.786, 32.491], [3.85, 0.004, 28.5], [5.818, -0.001, 29.826], [5.812, 1.946, 31.179], [3.884, 1.942, 32.56], [3.88, 3.874, 28.442], [5.812, 3.876, 29.806], [5.813, 5.808, 31.173], [3.854, 5.807, 32.513]]}, "run_times": ["r²SCAN+rVV10 relaxation of a strained layer in VASP, 2 runs (32 atoms): 845 to 2,337 s each on 16 vCPUs (Intel Xeon).", "r²SCAN and HSE06 levels of a strained layer in VASP, 2 runs (32 atoms): 364 to 1,720 s each on 16 vCPUs (AMD EPYC, Intel Xeon).", "r²SCAN levels of a strained layer, without and with spin–orbit coupling, in VASP, 2 runs (32 atoms): 215 to 363 s each on 16 vCPUs (AMD EPYC, Intel Xeon).", "r²SCAN relaxation of the superlattice in VASP (96 atoms): 1,268 s on 60 vCPUs (AMD EPYC)."]}